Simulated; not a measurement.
{"formula": "Ni6PdPt", "space_group": "P4/mmm", "property": "magnetic moments under pressure", "method": {"name": "r²SCAN, from cells of slightly less and more volume with the shape and atoms relaxed, at 0 K", "program": "dft", "known_error": "In our tests of r²SCAN on three strongly magnetic metals, the net moment's fall with pressure was within 12% of the measured one in two of them, but three times too small in YFe₂, and in 29 crystals whose d ln m/d ln V was 1 or more, another meta-GGA found no magnetic order in half, and typically differed by a factor of two in the rest."}, "notes": ["The values leave out spin–orbit coupling.", "The remaining notes are on the crystal's structure and ground state.", "r²SCAN can give a metal moments that are too large, or that the real one lacks, and can choose the wrong order."], "values": {"log_moment_slope_with_log_volume": 0.76, "hydrostatic_bulk_modulus_GPa": 214}, "structure": {"cell": {"a": 3.615, "c": 7.228}, "sites": [["Ni", "1a", 0, 0, 0], ["Ni", "1b", 0, 0, 0.5], ["Ni", "4i", 0, 0.5, 0.2501], ["Pd", "1c", 0.5, 0.5, 0], ["Pt", "1d", 0.5, 0.5, 0.5]], "relaxed_in": "r²SCAN", "starting_structure": "a calculated one from the Alexandria database"}, "ground_state": {"method": "r²SCAN", "program": "dft", "energy_above_hull_meV_per_atom": 21, "magnetic_order": "ferromagnetic"}, "notes_on_the_results": {"notes": ["With 2% less and more volume (steps of 0.02 in ln V), and the shape and atoms relaxed, in the same magnetic order, the pressure changes by +4.50 and −4.04 GPa, which is a bulk modulus of 214 GPa. Each 1% of volume changes a by 0.34% and c by 0.32%.", "The integral of the spin density's size, which is 0.82 μB per atom, changes by −1.43% when squeezed and by +1.61% when stretched, so d ln m/d ln V is 0.76. The net moment changes by −0.064 and +0.078 μB per formula unit."]}, "run_times": {"this_property": ["r²SCAN relaxation in a fixed cell, 5 runs (8 atoms, 968 k-points, spin-polarised): from 14 s (2 steps) to 23 s (3 steps) on 16 vCPUs (AMD EPYC), summing to 92 s."]}}